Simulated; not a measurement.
{"formula": "Cs3Er2Br9", "space_group": "R-3c", "property": "large polarons", "method": {"name": "r²SCAN+rVV10, by Fröhlich's model and Feynman's solution of it, from the band masses, the Born charges and the vibrations at Γ, with the response to a field in r²SCAN", "program": "our DFT code", "known_error": "In our tests on six simple semiconductors and halides, the electrons' coupling lay within 20% of the value that follows from measurements in five (listed by Devreese, arXiv:cond-mat/0004497) and was half of it in CuCl (whose measured phonon we took from memory), and holes, edges of d or f bands and compounds of Pb, Bi or Po weren't tested; none of those tests used our PAW files with 4f in the core."}, "notes": ["Spin–orbit coupling is left out. Where an edge is made of the levels of Br, other than s levels, it can change that carrier's mass severalfold, and the other values change with the mass.", "With 4f held in the core, the band edges are those of the other electrons, and the real crystal may have a 4f level between them.", "Masses are in electron masses, at the polar phonons' energy from each band edge, and α is the Fröhlich coupling. The model leaves out short-range forces, which can trap a carrier whatever its α.", "The remaining notes are on the crystal's structure and ground state.", "Er is calculated as trivalent, with its 4f electrons held in the core, so their moment and levels are left out. Its PAW file is pslibrary's, regenerated with an added f projector that was set by agreement with VASP.", "The gap in r²SCAN+rVV10 is usually too narrow, but the 4f levels that are left out, above all Pr's and Tb's, can really lie inside a wide gap, and make the real one narrower still."], "caution": "Some of these results are doubtful; see the notes after them.", "structure": {"cell": {"a": 13.442, "c": 19.081}, "sites": [["Cs", "18e", 0.3384, 0, 0.25], ["Er", "12c", 0, 0, 0.1501], ["Br", "18e", 0.8413, 0, 0.25], ["Br", "36f", 0.0058, 0.1786, 0.415]], "relaxed_in": "r²SCAN+rVV10", "starting_structure": "a measured one from the Crystallography Open Database"}, "values": {"electron_frohlich_coupling": 8.48, "electron_polaron_binding_meV": null, "electron_polaron_mass_m_e": null, "hole_frohlich_coupling": 6.47, "hole_polaron_binding_meV": null, "hole_polaron_mass_m_e": null, "mean_longitudinal_polar_phonon_meV": 14}, "ground_state": {"method": "r²SCAN+rVV10", "program": "our DFT code", "energy_above_hull_meV_per_atom": 0, "magnetic_order_without_4f_moments": "none"}, "notes_on_the_results": {"notes": ["ε∞ is 3.13 and ε₀ is 6.71, and 1/ε∞ − 1/ε₀, as a mean over directions, is 0.171. The longitudinal polar modes that screen most lie between 8 and 26 meV. One mean stands for them only roughly.", "Electrons, at Γ: the conductivity mass is 2.2, and α uses ⟨√m⟩² = 2.4. Summed over the polar modes, α is 8.48, and with a mean phonon of 14 meV the length √(ħ/2mω) is 10.7 Å. The polaron is bound by 147 meV, and its mass is 160. The polaron's binding and mass count as no value, since so strongly coupled a carrier may well trap itself and hop, which a large polaron's model doesn't describe.", "Holes, at Γ: the conductivity mass is 1.4, and α uses ⟨√m⟩² = 1.4. Summed over the polar modes, α is 6.47, and with a mean phonon of 14 meV the length √(ħ/2mω) is 13.9 Å. The polaron is bound by 104 meV, and its mass is 15. The polaron's binding and mass count as no value, since so strongly coupled a carrier may well trap itself and hop, which a large polaron's model doesn't describe.", "The remaining notes are on the crystal's structure and ground state.", "Learned potentials relaxed some other structures of this formula and put them higher, and DFT didn't calculate them, so one may still be lower."]}, "run_times": {"this_property": ["Our DFT code, r²SCAN+rVV10 finite-difference Γ-point phonons with their ground state (28 atoms, 3×3×3 k-mesh): 21 min on 16 vCPUs (AMD EPYC).", "Our DFT code, r²SCAN DFPT permittivity and Born charges with their ground state (28 atoms, 3×3×3 k-mesh): 4.5 min on 16 vCPUs (AMD EPYC).", "Our DFT code, r²SCAN+rVV10 single point with band energies (28 atoms, 3×3×3 k-mesh, bands at 56 k-points): 40 s on 16 vCPUs (AMD EPYC).", "Together these used 6.9 vCPU-hours."]}}